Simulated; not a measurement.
{"formula": "Bi2MgTe4", "space_group": "R-3m", "property": "refractive index and optical absorption", "method": {"name": "r²SCAN with spin–orbit coupling, by independent particles, with the shift that would give HSE06's gap without the coupling, and without excitons, local fields or phonons", "program": "dft", "known_error": "In our tests it missed 15 measured gaps of compounds of Tl, Pb or Bi by 0.4 eV on average, mostly too low, and eight refractive indices were 4% too high."}, "notes": ["Each transition is smeared by 0.1 eV, which limits how well an onset is placed.", "Local fields would lower the index and the absorption most for light polarised perpendicular to its layers. In our tests on four layered semiconductors, that index less the one within the layers was 0.2 to 0.6 too high, so a large birefringence may be half the real one, and a small one many times too small or of the wrong sign.", "The remaining notes are on the crystal's structure and ground state.", "The ground state's two gaps alone don't show whether spin–orbit coupling has inverted the bands.", "Without spin–orbit coupling, the gap in r²SCAN+rVV10 of a compound of Pb, Bi or Po can be far wider than the real one, as it is in PbTe and Bi₂Te₃.", "With spin–orbit coupling a gap in r²SCAN+rVV10 is usually too narrow, unless the bands are inverted, so it needn't be nearer the real one than the gap without."], "values": {"refractive_index_at_long_wavelengths": 4.49, "electronic_permittivity": 20.2, "refractive_index_at_589_nm": 5.2, "refractive_index_at_589_nm_by_polarisation": {"across c": 4.9, "along c": 5.77}, "birefringence_at_long_wavelengths": 0.492, "birefringence_at_589_nm": 0.869, "abbe_number": null, "onset_of_direct_absorption_at_1_per_μm_eV": 0.46, "onset_above_band_gap_eV": 0.1, "onset_of_direct_absorption_at_10_per_μm_eV": 1.14, "direct_absorption_at_589_nm_per_μm": 45, "efficiency_of_an_ideal_solar_cell_0.5_μm_thick_by_direct_absorption_percent": 7.5}, "structure": {"cell": {"a": 4.337, "c": 42.497}, "sites": [["Bi", "6c", 0, 0, 0.2455], ["Mg", "3a", 0, 0, 0], ["Te", "6c", 0, 0, 0.1282], ["Te", "6c", 0, 0, 0.3714]], "relaxed_in": "r²SCAN+rVV10", "starting_structure": "a calculated one from the Alexandria database"}, "ground_state": {"method": "r²SCAN+rVV10", "program": "dft", "energy_above_hull_meV_per_atom": 12, "magnetic_order": "none"}, "notes_on_the_results": {"notes": ["Every transition is moved up by 0.13 eV, which without the coupling would make the least direct gap 1.31 eV, as in HSE06. The coupling narrows r²SCAN's least direct gap by 0.95 eV, to 0.23 eV, which the shift makes 0.36 eV. The band gap is taken as 0.36 eV too, since the change in r²SCAN's would leave the one in HSE06 at 0.40 eV, above that direct gap.", "Some polarisation reaches 1 per μm at 0.43 eV, and at 0.80 eV all of them do, a spread of 0.37 eV. By axis, it is first reached at 0.43 eV across c and 0.80 eV along c.", "Up to 7 eV, the mean ε₂, smoothed by 0.1 eV, has peaks of 26 at 2.4 eV, 21 at 3.4 eV and 5.3 at 5.9 eV.", "Light of 589 nm lies above the direct gap, so the index there is the real part of a complex one, which we haven't tested and which can change fast with the wavelength. The mean index doesn't rise from 656 nm to 486, where it is 5.01 and 3.98, so it has no Abbe number.", "Sunlight (AM1.5G) offers 67.5 mA/cm² above the band gap of 0.36 eV, of which a film 500 nm thick on a mirror, with no reflection at its front, absorbs 65.4. With only the radiative loss of a perfect absorber with that gap, a film's efficiency would be 7.5%.", "Without the coupling, by the same functional and shift, absorption would reach 1 per μm at 1.60 eV, which is 0.38 eV above its band gap of 1.22 eV; the spread between polarisations would be 0.12 eV; at 589 nm the absorption would be 22 per μm and the index 5.52; a film's efficiency would be 23.6%."]}, "run_times": {"this_property": ["r²SCAN single point, 2 runs (7 atoms): 7 s (49 k-points) and 12 s (196 k-points) on 4 vCPUs (AMD EPYC).", "r²SCAN single point with band energies, 3 runs (7 atoms, 49 k-points): from 8 s (bands at 12 k-points) to 16 s (bands at 43 k-points) on 4 vCPUs (AMD EPYC), summing to 39 s.", "HSE06 single point with band energies (7 atoms, 100 k-points, bands at 5 k-points): 29 s on 16 vCPUs (AMD EPYC).", "r²SCAN+SOC single point with band energies (7 atoms, 49 k-points, with a search for the band edges over many further k-points): 8 s on 16 vCPUs (AMD EPYC).", "r²SCAN+SOC ground state and band symmetries (7 atoms, 6×6×6 k-mesh): 53 s on 16 vCPUs (AMD EPYC).", "r²SCAN+SOC single point with independent-particle optics (7 atoms, 196 k-points, 5,292-point k-mesh for the optics, 82 empty bands): 40 min on 16 vCPUs (AMD EPYC).", "r²SCAN single point with independent-particle optics (7 atoms, 196 k-points, 5,292-point k-mesh for the optics, 41 empty bands): 2.0 min on 16 vCPUs (AMD EPYC).", "r²SCAN single point with independent-particle optics (7 atoms, 100 k-points, 41 empty bands, k·p interpolation between the k-points): 2.2 min on 4 vCPUs (AMD EPYC).", "Together these used 12 vCPU-hours."]}}